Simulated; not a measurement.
{"formula": "SrGeRuO5", "space_group": "C2/c", "property": "electric field gradients and quadrupole couplings", "method": {"name": "r²SCAN", "program": "dft", "known_error": "In our tests on 74 crystals, none a known magnet or with a U, 83 quadrupole couplings lay typically 10% from the measured ones, but small ones can be far off, and in four salts with nearly degenerate d orbitals Fe's Mössbauer splittings were mostly 1.6 to 3 times too large."}, "notes": ["The gradients are for atoms at rest. Vzz is the tensor's principal value of largest size. A coupling is the size of eQVzz/h, for the isotope's tabulated quadrupole moment Q (Stone, IAEA, INDC(NDS)-0833, 2021). A site's number counts its element's sites in the structure's order.", "The gradients are those of the magnetic state, whose order, uneven filling of the orbitals or slight distortion can give a site a gradient or an asymmetry that the structure's symmetry forbids. Where it makes a site's atoms differ, the largest is given. An NQR line leaves out the hyperfine field of that order, which would split it.", "The remaining notes are on the crystal's structure and ground state.", "r²SCAN can choose the wrong magnetic order, or give one to a crystal that really has none."], "caution": "The crystal's structure or ground state is in some doubt; see the notes after the results.", "values": {"sites": {"Sr": {"Vzz_1e21_V_per_m2": 9.21, "asymmetry": 0.52, "isotope": "87Sr", "quadrupole_coupling_size_MHz": 67.9, "highest_NQR_line_MHz": 11.1}, "Ge": {"Vzz_1e21_V_per_m2": 1.56, "asymmetry": 0.18, "isotope": "73Ge", "quadrupole_coupling_size_MHz": 7.4, "highest_NQR_line_MHz": 1.23}, "Ru": {"Vzz_1e21_V_per_m2": 5.27, "asymmetry": 0.31, "isotope": "101Ru", "quadrupole_coupling_size_MHz": 58.6, "highest_NQR_line_MHz": 17.3}, "O1": {"Vzz_1e21_V_per_m2": 4.86, "asymmetry": 0.11, "Vzz_axis": "along c", "isotope": "17O", "quadrupole_coupling_size_MHz": 3.01, "highest_NQR_line_MHz": 0.901}, "O2": {"Vzz_1e21_V_per_m2": 9.91, "asymmetry": 0.66, "Vzz_axis": "at 23° to its shortest bond (to Ge)", "isotope": "17O", "quadrupole_coupling_size_MHz": 6.14, "highest_NQR_line_MHz": 1.72}, "O3": {"Vzz_1e21_V_per_m2": 11.4, "asymmetry": 0.55, "Vzz_axis": "at 17° to its shortest bond (to Ge)", "isotope": "17O", "quadrupole_coupling_size_MHz": 7.07, "highest_NQR_line_MHz": 2.01}}}, "structure": {"cell": {"a": 6.83, "b": 9.164, "c": 7.175, "beta": 113.78}, "sites": [["Sr", "4e", 0, 0.3362, 0.25], ["Ge", "4e", 0, 0.6902, 0.25], ["Ru", "4a", 0, 0, 0], ["O", "4e", 0, 0.0543, 0.25], ["O", "8f", 0.1064, 0.2061, 0.6067], ["O", "8f", 0.1878, 0.4298, 0.9231]], "relaxed_in": "r²SCAN", "starting_structure": "a calculated one from the Alexandria database"}, "ground_state": {"method": "r²SCAN", "program": "dft", "energy_above_hull_meV_per_atom": 18, "magnetic_order": "antiferromagnetic"}, "notes_on_the_results": {"notes": ["By Löwdin's projections, O1's p orbital along the axis of Vzz holds 1.53 electrons, and the two across it 1.65 each on average; O2's p orbital along the axis of Vzz holds 1.52 electrons, and the two across it 1.75 each on average; O3's p orbital along the axis of Vzz holds 1.49 electrons, and the two across it 1.77 each on average. These counts move charge from anions to cations, so they compare only between sites with like neighbours, and to about 0.03 electron. In our tests such counts followed large changes of a gradient, but not always those of about 10%.", "The remaining notes are on the crystal's structure and ground state.", "Without a U, the gap in r²SCAN of a compound with moments on an open d shell can be several times too narrow.", "The ground state leaves out spin–orbit coupling, which is strong on Ru, and can change or remove the moments, and with them the order and any gap."]}, "run_times": {"this_property": ["r²SCAN single point with electric field gradients (32 atoms, 96 k-points, spin-polarised): 37 s on 16 vCPUs (AMD EPYC).", "r²SCAN single point (32 atoms, 96 k-points, spin-polarised): 45 s on 16 vCPUs (AMD EPYC).", "Together these used 22 vCPU-minutes."]}}